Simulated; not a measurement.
{"formula": "CsRb2CrCl6", "space_group": "P2_1/c", "property": "electric field gradients and quadrupole couplings", "method": {"name": "r²SCAN+U+rVV10 (U = 1 eV on Cr)", "program": "dft", "known_error": "In our tests on 74 crystals, none a known magnet or with a U, 83 quadrupole couplings lay typically 10% from the measured ones, but small ones can be far off, and in four salts with nearly degenerate d orbitals Fe's Mössbauer splittings were mostly 1.6 to 3 times too large."}, "notes": ["The gradients are for atoms at rest. Vzz is the tensor's principal value of largest size. A coupling is the size of eQVzz/h, for the isotope's tabulated quadrupole moment Q (Stone, IAEA, INDC(NDS)-0833, 2021). A site's number counts its element's sites in the structure's order.", "The gradients are those of the magnetic state, whose order, uneven filling of the orbitals or slight distortion can give a site a gradient or an asymmetry that the structure's symmetry forbids. Where it makes a site's atoms differ, the largest is given. An NQR line leaves out the hyperfine field of that order, which would split it.", "The remaining notes are on the crystal's structure and ground state.", "In our tests on five chlorides and bromides, the gap in r²SCAN with a U was up to 1.5 eV too narrow.", "r²SCAN+U+rVV10 can choose the wrong magnetic order, or give one to a crystal that really has none."], "caution": "Some of these results are doubtful; see the notes after them.", "structure": {"cell": {"a": 7.378, "b": 8.065, "c": 13.129, "beta": 126.83}, "sites": [["Cs", "2a", 0, 0, 0], ["Rb", "4e", 0.2778, 0.0741, 0.7461], ["Cr", "2d", 0.5, 0, 0.5], ["Cl", "4e", 0.1703, 0.0608, 0.2949], ["Cl", "4e", 0.2794, 0.6541, 0.0429], ["Cl", "4e", 0.4412, 0.246, 0.5779]], "relaxed_in": "r²SCAN+U+rVV10 (U = 1 eV on Cr)", "starting_structure": "a calculated one from the Alexandria database"}, "values": {"sites": {"Cs": {"Vzz_1e21_V_per_m2": 4.82, "asymmetry": 0.8, "isotope": "133Cs", "quadrupole_coupling_size_MHz": 0.4, "highest_NQR_line_MHz": 0.08}, "Rb": {"Vzz_1e21_V_per_m2": 2.96, "asymmetry": 0.74, "isotope": "87Rb", "quadrupole_coupling_size_MHz": 9.56, "highest_NQR_line_MHz": 5.2}, "Cr": {"Vzz_1e21_V_per_m2": 0.83, "asymmetry": 0.87, "isotope": "53Cr", "quadrupole_coupling_size_MHz": 3.01, "highest_NQR_line_MHz": 1.68}, "Cl1": {"Vzz_1e21_V_per_m2": 11.8, "asymmetry": 0.1, "Vzz_axis": "towards a neighbouring Cr", "isotope": "35Cl", "quadrupole_coupling_size_MHz": 23.3, "highest_NQR_line_MHz": 11.7}, "Cl2": {"Vzz_1e21_V_per_m2": 11.4, "asymmetry": 0.1, "Vzz_axis": "towards a neighbouring Cr", "isotope": "35Cl", "quadrupole_coupling_size_MHz": 22.5, "highest_NQR_line_MHz": 11.3}, "Cl3": {"Vzz_1e21_V_per_m2": 12.1, "asymmetry": 0.14, "Vzz_axis": "towards a neighbouring Cr", "isotope": "35Cl", "quadrupole_coupling_size_MHz": 23.9, "highest_NQR_line_MHz": 12.0}}}, "ground_state": {"method": "r²SCAN+U+rVV10", "program": "dft", "energy_above_hull_meV_per_atom": 45, "magnetic_order": "ferromagnetic", "kind_of_order_is_decided_in_this_method": false}, "notes_on_the_results": {"notes": ["By Löwdin's projections, Cl1's p orbital along the axis of Vzz holds 1.72 electrons, and the two across it 1.92 each on average; Cl2's p orbital along the axis of Vzz holds 1.71 electrons, and the two across it 1.92 each on average; Cl3's p orbital along the axis of Vzz holds 1.72 electrons, and the two across it 1.93 each on average. These counts move charge from anions to cations, so they compare only between sites with like neighbours, and to about 0.03 electron. In our tests such counts followed large changes of a gradient, but not always those of about 10%.", "Where the asymmetry is near 1, Vzz's sign and axis say little.", "The remaining notes are on the crystal's structure and ground state.", "The magnetic order is undecided, since the lowest states are too close to rank with confidence. The spins lie 7.4 Å or more apart and hardly couple, so they would be paramagnetic at all but the lowest temperatures."]}, "run_times": {"this_property": ["r²SCAN+U+rVV10 single point with electric field gradients (20 atoms, 72 k-points, spin-polarised): 51 s on 16 vCPUs (Intel Xeon).", "r²SCAN+U+rVV10 single point (20 atoms, 72 k-points, spin-polarised): 78 s on 16 vCPUs (Intel Xeon).", "Together these used 34 vCPU-minutes."]}}